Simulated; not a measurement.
{"formula": "Pt4AgBi", "space_group": "F-43m", "property": "orbital make-up of the electronic states", "method": {"name": "r²SCAN, with Löwdin's projections of the states", "program": "our DFT code", "known_error": "In our tests on 61 crystals, our DFT code and VASP agreed within 0.05 eV on a centre and 1 point on a share nine times in ten, but another choice of orbitals often changes a share by 10 to 60% of itself, and typically moves a centre by 0.1 eV, or by 0.3 for an early metal's d and 0.7 for a metal's p."}, "notes": ["Our DFT code projects the states on free atoms' orbitals, made orthogonal by Löwdin's method, and our own script averages over energy, so counts and shares are approximate.", "A shell's centre is the mean energy of the middle 80% of its filled states, over all its element's atoms, and its marks are the means around their 10% and 90% points. Its count includes its share of the bonds, so a formally empty shell has one too.", "Energies are from the Fermi level, and states are counted down to −12 eV, or −17 for Bi 6s and Bi 6p. A shell may have gaps between its marks, so its centre is a mean and needn't be a level. Weight in a distant band can pull a mark far out, and the centre too.", "Densities of states are of both spins, and are converged to about 5%, except beside narrow peaks and in dips. Those at the Fermi level are averaged over about 0.1 eV, so beside a steep edge they take in its tail.", "The rest of the states lies in shells that aren't named, such as most elements' outer s, or in no orbital, as between the atoms. Most metals' empty p shells aren't projected on, so their neighbours' counts and shares take in part of that weight.", "These states are calculated without spin–orbit coupling, which would split Bi 6p and Pt 5d."], "values": {"filled_shells": {"Pt 5d": {"electrons_per_atom": 9.0, "centre_eV": -3.17, "lower_mark_eV": -5.7, "upper_mark_eV": -1.1}, "Ag 4d": {"electrons_per_atom": 9.9, "centre_eV": -4.25, "lower_mark_eV": -5.3, "upper_mark_eV": -2.6}, "Bi 6s": {"electrons_per_atom": 2.0, "centre_eV": -10.89, "lower_mark_eV": -12.2, "upper_mark_eV": -2.6}, "Bi 6p": {"electrons_per_atom": 2.7, "centre_eV": -4.7, "lower_mark_eV": -6.8, "upper_mark_eV": -1.2}}, "states_at_the_fermi_level_per_eV_per_atom": 0.75, "mean_states_per_eV_per_atom_in_ranges_from_the_fermi_level": {"−1.5 to 0 eV": 0.96, "−0.3 to 0 eV": 0.72, "0 to 0.3 eV": 0.62, "0 to 1.5 eV": 0.55}, "shares_at_the_fermi_level_percent": {"Pt 5d": 62, "Bi 6p": 14, "Ag 4d": 1, "the rest": 23}, "states_at_the_fermi_level_per_eV_per_atom_of_its_element": {"Pt 5d": 0.69, "Ag 4d": 0.057, "Bi 6s": 0.01, "Bi 6p": 0.61}}, "structure": {"cell": {"a": 7.58}, "sites": [["Pt", "16e", 0.6255, 0.6255, 0.6255], ["Ag", "4a", 0, 0, 0], ["Bi", "4c", 0.25, 0.25, 0.25]], "relaxed_in": "r²SCAN", "starting_structure": "a calculated one from the Alexandria database"}, "ground_state": {"method": "r²SCAN", "program": "our DFT code", "energy_above_hull_meV_per_atom": 70, "magnetic_order": "none"}, "notes_on_the_results": {"notes": ["Within 1.5 eV of the Fermi level the density of states, per eV and atom and averaged over about 0.1 eV, is highest (2.63) at −1.45 eV. It stays above half of that from −2.38 to −1.18 eV, which reaches beyond those 1.5 eV. Within 1.5 eV of the Fermi level it is lowest (0.18) at +0.65 eV."]}, "run_times": {"this_property": ["Our DFT code, r²SCAN single point with density of states (6 atoms, 8×8×8 k-mesh, 15×15×15 k-mesh for the density of states): 39 s on 4 vCPUs (Intel Xeon)."]}}